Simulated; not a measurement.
{"formula": "Sr2MnGe2O7", "space_group": "P-42_1m", "property": "magnetic ground state among collinear orders", "method": {"name": "r²SCAN+U (U = 1.7 eV on Mn)", "program": "dft", "known_error": "On oxides and halides with a U in our tests, it told rightly whether a magnet has a net moment or is an antiferromagnet in 158 of 184, missed measured ordered moments by 0.3 μB on average, and gave an order to 10 of 11 that really have none."}, "notes": ["The moments are spins alone, and a site's is that within a sphere whose radius is about 0.4 of its atom's shortest bond.", "A label such as O3 counts that element's sites, in the structure's order.", "In our tests on oxides of divalent Mn or Ni, the gap in r²SCAN with a U was mostly too narrow, by up to 1.8 eV."], "caution": "Some of these results are doubtful; see the notes after them.", "values": {"magnetic_order": "antiferromagnetic", "kind_of_order_is_decided_in_this_method": true, "net_moment_μB_per_formula_unit": 0.0, "site_moments_μB": {"Mn": [4.04, -4.04], "O3": [0.03, -0.03]}, "list_of_orders": [{"order": "spins opposed in all of the Mn–Mn pairs at 5.32 Å and all at 5.87 Å", "energy_meV_per_magnetic_atom": -2.4}, {"order": "the ground state's order (spins opposed in none of the Mn–Mn pairs at 5.32 Å and all at 5.87 Å)", "energy_meV_per_magnetic_atom": -2.3}, {"order": "spins opposed in all of the Mn–Mn pairs at 5.32 Å and half at 5.87 Å", "energy_meV_per_magnetic_atom": -1.3}, {"order": "spins opposed in none of the Mn–Mn pairs at 5.32 Å and half at 5.87 Å", "energy_meV_per_magnetic_atom": -1.2}, {"order": "parallel spins", "energy_meV_per_magnetic_atom": 0}]}, "structure": {"cell": {"a": 8.295, "c": 5.319}, "sites": [["Sr", "4e", 0.1661, 0.6661, 0.4941], ["Mn", "2a", 0, 0, 0], ["Ge", "4e", 0.3591, 0.8591, 0.0564], ["O", "2c", 0, 0.5, 0.8127], ["O", "4e", 0.3614, 0.8614, 0.7326], ["O", "8f", 0.0806, 0.1843, 0.7834]], "relaxed_in": "r²SCAN+U (U = 1.7 eV on Mn)", "starting_structure": "a calculated one from the Materials Project"}, "measured": ["The measured magnetic order is antiferromagnetic, in a G-type pattern (quoted by Kawamata et al., arXiv:2410.22741, 2024).", "A real order can be non-collinear, or repeat over a longer distance than any of the few arrangements that are calculated."], "ground_state": {"method": "r²SCAN+U", "program": "dft", "energy_above_hull_meV_per_atom": 0}, "notes_on_the_results": {"notes": ["By their coarse meshes of k-points, the list's energies can be several meV off.", "Spins are parallel out to 5.32 Å, and opposed in all of the Mn–Mn pairs at 5.87 Å and in all at 7.92 Å. The spins form alternating (100) layers, 4.1 Å apart.", "This is the lowest state found from six collinear starts. The list's distances and energies, per Mn, are from rougher runs with fewer k-points, on the structure relaxed from parallel spins. With the full k-points, and relaxed only where that promised a gain, this state lies 2.3 meV per Mn below parallel spins. The order that is lowest in the list has no final run to set against this one, so the pattern of the opposed spins is in doubt. The list leaves out further states, from 0.0 up."]}}